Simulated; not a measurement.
{"series": "A free film of a compound in the phase monoclinic (P2₁/c) with (111) faces, 5 layers of cations thick, at +1.5% biaxial strain, bare", "what_changes": "the compound", "about": "These values are gathered from the members' own records, and the series may have further members that aren't given here. A pair of members is compared in the methods that have both. The methods disagree on it if two put it in opposite orders, each by more than any stated margin, and it's otherwise too close to tell if one is within that margin. Signs are counted likewise. A percentage is null where the mean size is within the margin. Agreement between methods doesn't show that they're right.", "quantities": [{"quantity": "the mean surface energy of its two faces, in J/m²", "methods_and_checks": ["Single points, in VASP unless another code is named, on r²SCAN+rVV10 structures that the learned potential PET-MAD searched, at 0 K with static nuclei. One-shot HSE06 is HSE06's energy and levels on r²SCAN+rVV10's orbitals, without self-consistency. r²SCAN+rVV10's bare surface energies, as means over Wulff shapes, against 17 measured on oxides, nearly all by calorimetry on powders: 28% off on average (our mark is 25%), and 7 are too large in size; the changes between them are 79% off (mark 50%), and 37 of 49 go the right way. This missed our marks. The measurements disagree too: monoclinic ZrO2 has 3.45 J/m² by its heat of solution (Radha et al., 2009), and 1.93 by that of adsorbing water (Drazin and Castro, 2015). r²SCAN+rVV10's shifts of the outer atoms, against 18 from diffraction on TiO2, Al2O3, MgO and ZnO: 64% off on average (our mark is 40%), and 12 are too large in size; 16 of 18 have the right sign. This missed our marks. A search with twice the effort, from another seed, found a lower form, by over 0.02 J/m², in 0 of 40 bare films that keep their phase. The largest gain was 0.00 J/m², or 0% of their mean surface energy. The records give the forms so found, but a film with no such start may have missed as much."], "members": [{"member": "HfO2", "r²SCAN+rVV10": 1.78, "r²SCAN": 1.546, "PBEsol": 1.457, "LDA": 1.695, "one-shot HSE06": 1.415}, {"member": "ZrO2", "r²SCAN+rVV10": 1.609, "r²SCAN": 1.394, "PBEsol": 1.333, "LDA": 1.564, "one-shot HSE06": 1.302}, {"member": "Hf0.5Zr0.5O2", "r²SCAN+rVV10": 1.691, "r²SCAN": 1.466, "PBEsol": 1.393, "LDA": 1.627, "one-shot HSE06": 1.356}], "agreement": {"margin": 0.02, "all methods": {"on_each_member's_sign": {"agree": 3, "disagree": 0}, "on_each_pair's_order": {"agree": 3, "disagree": 0}}, "r²SCAN against r²SCAN+rVV10": {"on_each_member's_sign": {"agree": 3, "disagree": 0}, "on_each_pair's_order": {"agree": 3, "disagree": 0}, "mean_difference": -0.225, "mean_absolute_difference_as_percent_of_the_mean_size": 13.3, "mean_absolute_difference_in_changes_between_members_as_percent_of_their_mean_size": 11.1}, "PBEsol against r²SCAN+rVV10": {"on_each_member's_sign": {"agree": 3, "disagree": 0}, "on_each_pair's_order": {"agree": 3, "disagree": 0}, "mean_difference": -0.299, "mean_absolute_difference_as_percent_of_the_mean_size": 17.7, "mean_absolute_difference_in_changes_between_members_as_percent_of_their_mean_size": 27.5}, "LDA against r²SCAN+rVV10": {"on_each_member's_sign": {"agree": 3, "disagree": 0}, "on_each_pair's_order": {"agree": 3, "disagree": 0}, "mean_difference": -0.0647, "mean_absolute_difference_as_percent_of_the_mean_size": 3.8, "mean_absolute_difference_in_changes_between_members_as_percent_of_their_mean_size": 23.4}, "one-shot HSE06 against r²SCAN+rVV10": {"on_each_member's_sign": {"agree": 3, "disagree": 0}, "on_each_pair's_order": {"agree": 3, "disagree": 0}, "mean_difference": -0.336, "mean_absolute_difference_as_percent_of_the_mean_size": 19.8, "mean_absolute_difference_in_changes_between_members_as_percent_of_their_mean_size": 33.9}}}, {"quantity": "the film's energy over the compound's usual crystal, in meV per cation", "methods_and_checks": ["Single points, in VASP unless another code is named, on r²SCAN+rVV10 structures that the learned potential PET-MAD searched, at 0 K with static nuclei. One-shot HSE06 is HSE06's energy and levels on r²SCAN+rVV10's orbitals, without self-consistency. r²SCAN+rVV10's bare surface energies, as means over Wulff shapes, against 17 measured on oxides, nearly all by calorimetry on powders: 28% off on average (our mark is 25%), and 7 are too large in size; the changes between them are 79% off (mark 50%), and 37 of 49 go the right way. This missed our marks. The measurements disagree too: monoclinic ZrO2 has 3.45 J/m² by its heat of solution (Radha et al., 2009), and 1.93 by that of adsorbing water (Drazin and Castro, 2015). r²SCAN+rVV10's shifts of the outer atoms, against 18 from diffraction on TiO2, Al2O3, MgO and ZnO: 64% off on average (our mark is 40%), and 12 are too large in size; 16 of 18 have the right sign. This missed our marks. A search with twice the effort, from another seed, found a lower form, by over 0.02 J/m², in 0 of 40 bare films that keep their phase. The largest gain was 0.00 J/m², or 0% of their mean surface energy. The records give the forms so found, but a film with no such start may have missed as much."], "members": [{"member": "HfO2", "r²SCAN+rVV10": 572.8, "r²SCAN": 492.8, "PBEsol": 468.5, "LDA": 560.1, "one-shot HSE06": 453.1}, {"member": "ZrO2", "r²SCAN+rVV10": 525.9, "r²SCAN": 451.4, "PBEsol": 439.7, "LDA": 528.1, "one-shot HSE06": 426.9}, {"member": "Hf0.5Zr0.5O2", "r²SCAN+rVV10": 548.2, "r²SCAN": 471.0, "PBEsol": 453.4, "LDA": 543.2, "one-shot HSE06": 439.3}], "agreement": {"margin": 3.0, "all methods": {"on_each_member's_sign": {"agree": 3, "disagree": 0}, "on_each_pair's_order": {"agree": 3, "disagree": 0}}, "r²SCAN against r²SCAN+rVV10": {"on_each_member's_sign": {"agree": 3, "disagree": 0}, "on_each_pair's_order": {"agree": 3, "disagree": 0}, "mean_difference": -77.2, "mean_absolute_difference_as_percent_of_the_mean_size": 14.1, "mean_absolute_difference_in_changes_between_members_as_percent_of_their_mean_size": 11.7}, "PBEsol against r²SCAN+rVV10": {"on_each_member's_sign": {"agree": 3, "disagree": 0}, "on_each_pair's_order": {"agree": 3, "disagree": 0}, "mean_difference": -95.1, "mean_absolute_difference_as_percent_of_the_mean_size": 17.3, "mean_absolute_difference_in_changes_between_members_as_percent_of_their_mean_size": 38.6}, "LDA against r²SCAN+rVV10": {"on_each_member's_sign": {"agree": 3, "disagree": 0}, "on_each_pair's_order": {"agree": 3, "disagree": 0}, "mean_difference": -5.17, "mean_absolute_difference_as_percent_of_the_mean_size": 1.2, "mean_absolute_difference_in_changes_between_members_as_percent_of_their_mean_size": 31.8}, "one-shot HSE06 against r²SCAN+rVV10": {"on_each_member's_sign": {"agree": 3, "disagree": 0}, "on_each_pair's_order": {"agree": 3, "disagree": 0}, "mean_difference": -109.0, "mean_absolute_difference_as_percent_of_the_mean_size": 19.9, "mean_absolute_difference_in_changes_between_members_as_percent_of_their_mean_size": 44.1}}}, {"quantity": "the film's gap, in eV", "methods_and_checks": ["Single points, in VASP unless another code is named, on r²SCAN+rVV10 structures that the learned potential PET-MAD searched, at 0 K with static nuclei. One-shot HSE06 is HSE06's energy and levels on r²SCAN+rVV10's orbitals, without self-consistency. The crystals' ionisation energies in HSE06, one-shot or self-consistent, against 9 from photoemission on oxides and GaN: 7% off on average (our mark is 10%), and 3 are too large in size; the changes between them are 71% off (mark 50%), and 24 of 27 go the right way. This missed our marks. A search with twice the effort, from another seed, found a lower form, by over 0.02 J/m², in 0 of 40 bare films that keep their phase. The largest gain was 0.00 J/m², or 0% of their mean surface energy. The records give the forms so found, but a film with no such start may have missed as much. One-shot gaps are wider than self-consistent ones by 10% in TiO2, 32% in CeO2, and within 5% of them in our other compounds that had both."], "members": [{"member": "HfO2", "r²SCAN+rVV10": 4.52, "one-shot HSE06": 5.74}, {"member": "ZrO2", "r²SCAN+rVV10": 4.21, "one-shot HSE06": 5.41}, {"member": "Hf0.5Zr0.5O2", "r²SCAN+rVV10": 4.23, "one-shot HSE06": 5.43}], "agreement": {"margin": 0.05, "one-shot HSE06 against r²SCAN+rVV10": {"on_each_member's_sign": {"agree": 3, "disagree": 0}, "on_each_pair's_order": {"agree": 2, "disagree": 0, "too_close_to_tell": 1}, "mean_difference": 1.21, "mean_absolute_difference_as_percent_of_the_mean_size": 27.9, "mean_absolute_difference_in_changes_between_members_as_percent_of_their_mean_size": 6.5}}}, {"quantity": "the crystal's ionisation energy through the film's faces, as their mean, in eV", "methods_and_checks": ["Single points, in VASP unless another code is named, on r²SCAN+rVV10 structures that the learned potential PET-MAD searched, at 0 K with static nuclei. One-shot HSE06 is HSE06's energy and levels on r²SCAN+rVV10's orbitals, without self-consistency. The crystals' ionisation energies in HSE06, one-shot or self-consistent, against 9 from photoemission on oxides and GaN: 7% off on average (our mark is 10%), and 3 are too large in size; the changes between them are 71% off (mark 50%), and 24 of 27 go the right way. This missed our marks. A search with twice the effort, from another seed, found a lower form, by over 0.02 J/m², in 0 of 40 bare films that keep their phase. The largest gain was 0.00 J/m², or 0% of their mean surface energy. The records give the forms so found, but a film with no such start may have missed as much. One-shot gaps are wider than self-consistent ones by 10% in TiO2, 32% in CeO2, and within 5% of them in our other compounds that had both."], "members": [{"member": "HfO2", "r²SCAN+rVV10": 7.23, "one-shot HSE06": 7.96}, {"member": "ZrO2", "r²SCAN+rVV10": 7.08, "one-shot HSE06": 7.81}, {"member": "Hf0.5Zr0.5O2", "r²SCAN+rVV10": 7.14, "one-shot HSE06": 7.87}], "agreement": {"margin": 0.05, "one-shot HSE06 against r²SCAN+rVV10": {"on_each_member's_sign": {"agree": 3, "disagree": 0}, "on_each_pair's_order": {"agree": 3, "disagree": 0}, "mean_difference": 0.73, "mean_absolute_difference_as_percent_of_the_mean_size": 10.2, "mean_absolute_difference_in_changes_between_members_as_percent_of_their_mean_size": 0.0}}}, {"quantity": "the mean surface stress, in N/m", "methods_and_checks": ["Single points, in VASP unless another code is named, on r²SCAN+rVV10 structures that the learned potential PET-MAD searched, at 0 K with static nuclei. One-shot HSE06 is HSE06's energy and levels on r²SCAN+rVV10's orbitals, without self-consistency. It hasn't been checked against measurements. A search with twice the effort, from another seed, found a lower form, by over 0.02 J/m², in 0 of 40 bare films that keep their phase. The largest gain was 0.00 J/m², or 0% of their mean surface energy. The records give the forms so found, but a film with no such start may have missed as much."], "members": [{"member": "HfO2", "r²SCAN+rVV10": 3.41}, {"member": "ZrO2", "r²SCAN+rVV10": 3.03}, {"member": "Hf0.5Zr0.5O2", "r²SCAN+rVV10": 3.19}]}]}